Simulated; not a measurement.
{"formula": "SrAgAl2", "space_group": "R3m", "property": "plasma frequency and Fermi velocity", "method": {"name": "r²SCAN", "program": "The DFT code and BoltzTraP2 26.3.1", "known_error": "In our tests on 28 metals, its plasma frequencies missed the measured ones by 13% in the median and were mostly too high, most of all in the magnets Fe and FeSn, at 1.7 and 2.6 times the measured."}, "notes": ["BoltzTraP2 interpolated the bands from 638 irreducible k-points. The sums over the Fermi surface are at 300 K, without spin–orbit coupling. The plasma frequency is Drude's, unscreened. All electrons are taken to have one mean free path λ, which isn't calculated. Correlations that make electrons heavier are left out."], "structure": {"cell": {"a": 4.465, "c": 17.334}, "sites": [["Sr", "3a", 0, 0, 0], ["Ag", "3a", 0, 0, 0.1912], ["Al", "3a", 0, 0, 0.5246], ["Al", "3a", 0, 0, 0.7979]], "relaxed_in": "r²SCAN", "starting_structure": "a calculated one from the Alexandria database"}, "values": {"plasma_frequency_eV": 4.73, "rms_fermi_velocity_1e5_m_per_s": 7.42, "resistivity_times_mean_free_path_1e-16_ohm_m2": 17.6, "lowest_plasma_frequency_eV": 3.97, "highest_plasma_frequency_eV": 5.06, "resistivity_times_mean_free_path_along_best_axis_1e-16_ohm_m2": 16.6, "resistivity_times_mean_free_path_along_worst_axis_1e-16_ohm_m2": 19.8}, "ground_state": {"method": "r²SCAN", "program": "dft", "energy_above_hull_meV_per_atom": 61, "magnetic_order": "none"}, "notes_on_the_results": {"notes": ["The plasma frequency is 5.06 eV in the ab plane and 3.97 along c, with a root mean square of 4.73. On their own k-mesh, these sums have 0.39 states per eV and atom at the Fermi level.", "The resistivity times λ is 16.6 × 10⁻¹⁶ Ω m² in the ab plane and 19.8 along c, with a harmonic mean of 17.6."]}, "run_times": {"this_property": ["r²SCAN single point with band energies, 4 runs (4 atoms, 500 k-points): from 5 s (bands at 98 k-points) to 11 s (bands at 320 k-points) on 4 vCPUs (AMD EPYC), summing to 33 s.", "r²SCAN single point with band energies (4 atoms, 500 k-points, bands at 638 k-points): 27 s on 16 vCPUs (Intel Xeon).", "BoltzTraP2, band interpolation and Boltzmann transport, 3 runs (4 atoms, 4 bands): from 8 s (264 irreducible k-points) to 10 s (638 irreducible k-points) on 4 vCPUs (AMD EPYC), summing to 27 s.", "Together these used 11 vCPU-minutes."]}}